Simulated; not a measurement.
{"formula": "Ni2Al2Se5", "space_group": "P-3m1", "property": "refractive index and optical absorption", "method": {"name": "r²SCAN+rVV10 by independent particles, moved to HSE06's gap, without excitons, local fields, phonons or spin–orbit coupling", "program": "dft", "known_error": "We have no test on magnets, and in our tests on 54 other crystals with direct gaps over 1.2 eV, it missed the refractive index measured below the gap by 3% on average."}, "notes": ["In a magnet one shift for all transitions is crude, and those within an ion's own shell, which colour many such crystals, are missing. Local fields would lower the index and the absorption most for light polarised perpendicular to its layers. In our tests on four layered semiconductors, that index less the one within the layers was 0.2 to 0.6 too high, so a large birefringence may be half the real one, and a small one many times too small or of the wrong sign.", "HSE06 can open a false gap in a magnetic chalcogenide, pnictide or intermetallic compound of V, Cr, Fe, Co or Ni that is really a metal, or make a real gap far too wide: in one of our tests three times the measured one.", "The onsets share the error of HSE06's gap. In our tests on 44 magnetic insulators of 3d metals, HSE06 missed the measured gap, mostly an edge of absorption, by 0.7 eV on average, and was usually too wide.", "Coordinates of k are in the reciprocal axes of the conventional cell.", "The remaining notes are on the crystal's structure and ground state.", "r²SCAN's large moments can open a gap in a chalcogenide or pnictide of Fe, Co or Ni that is really a metal, as FeSe is, though a real gap may also be over twice as wide.", "r²SCAN+rVV10 can choose the wrong magnetic order, or give one to a crystal that really has none."], "values": {"refractive_index_at_long_wavelengths": 2.85, "electronic_permittivity": 8.15, "refractive_index_at_589_nm": 3.44, "refractive_index_at_589_nm_by_polarisation": {"across c": 3.54, "along c": 3.25}, "birefringence_at_long_wavelengths": 0.023, "birefringence_at_589_nm": 0.29, "abbe_number": null, "onset_of_direct_absorption_at_1_per_μm_eV": 2.16, "onset_above_band_gap_eV": 0.41, "onset_of_direct_absorption_at_10_per_μm_eV": 2.49, "direct_absorption_at_589_nm_per_μm": 0, "efficiency_of_an_ideal_solar_cell_0.5_μm_thick_by_direct_absorption_percent": 14.8}, "structure": {"cell": {"a": 3.743, "c": 15.539}, "sites": [["Ni", "2d", "1/3", "2/3", 0.0943], ["Al", "2d", "1/3", "2/3", 0.6805], ["Se", "1a", 0, 0, 0], ["Se", "2d", "1/3", "2/3", 0.3914], ["Se", "2d", "1/3", "2/3", 0.8292]], "relaxed_in": "r²SCAN+rVV10", "starting_structure": "a calculated one from the Alexandria database"}, "ground_state": {"method": "r²SCAN+rVV10", "program": "dft", "energy_above_hull_meV_per_atom": 23, "magnetic_order": "antiferromagnetic"}, "notes_on_the_results": {"notes": ["Every transition is moved up by 0.98 eV, which makes the least direct gap 2.16 eV, as in HSE06. The band gap in HSE06 is 1.75 eV, and without phonons nothing is absorbed between the two.", "The transition across r²SCAN+rVV10's least direct gap, at a point near k = (0, 0.21, 0.5), is weak: its Kane energy 2|p|²/m is 0.18 eV, as a mean over polarisations (0.27 across c and 0.00 along c). The first transition at that point whose mean Kane energy is 1 eV or more lies 0.82 eV higher.", "Some polarisation reaches 1 per μm at 2.16 eV, and at 2.39 eV all of them do, a spread of 0.23 eV. By axis, it is first reached at 2.16 eV across c and 2.39 eV along c.", "Up to 9 eV, the mean ε₂, smoothed by 0.1 eV, has peaks of 12 at 2.9 eV and 12 at 6.8 eV.", "The mean index rises by 0.8287 from 656 to 486 nm, for an Abbe number of 3.0, which doesn't count, since the crystal absorbs at or near those wavelengths.", "Sunlight (AM1.5G) offers 21.0 mA/cm² above the band gap of 1.75 eV, of which a film 500 nm thick on a mirror, with no reflection at its front, absorbs 11.2 by direct transitions. With only the radiative loss of a perfect absorber with that gap, a film's efficiency would be 14.8%. With so indirect a gap a real film also absorbs with a phonon's help, as silicon does, and could be far more efficient."]}, "run_times": {"this_property": ["HSE06 single point with band energies (9 atoms, 36 k-points, bands at 6 k-points, spin-polarised): 61 s on 16 vCPUs (AMD EPYC).", "r²SCAN+rVV10 single point with independent-particle optics (9 atoms, 300 k-points, 108 bands, k·p interpolation between the k-points, spin-polarised): 25 s on 16 vCPUs (AMD EPYC).", "r²SCAN+rVV10 single point with independent-particle optics (9 atoms, 300 k-points, 1 k-point for the optics, 24 empty bands, spin-polarised): 32 s on 16 vCPUs (AMD EPYC).", "Together these used 31 vCPU-minutes."]}}